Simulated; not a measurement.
{"formula": "VPdPtAu", "space_group": "P4mm", "property": "relaxed structure and formation energy", "method": {"name": "r²SCAN", "program": "dft", "known_error": "On magnetic metals in our tests, it missed measured formation enthalpies by 0.08 eV per atom and volumes by 2% on average. Its competing phases and elements may have used any of our builds. Put on one zero, their energies agreed within 0.13 meV per atom in nine of ten, but about one magnetic run in fifty ended in another state."}, "notes": ["A learned potential took the relaxation's first steps, and DFT finished it. No distortion of lower symmetry was looked for, except any that an order of spins or orbitals brings, so the crystal may be unstable against one.", "The values with spin–orbit coupling rest on a further run, with no atom moved and the spins started along c. All the others leave it out.", "The hull is built from a list of measured and predicted phases of these elements, in the same method. Most of those were relaxed by a learned potential and then loosely by DFT, which in a few left the potential's cell as it was.", "In our tests the cohesive energies of 22 transition metals missed by 0.4 eV per atom on average, and a compound carries its elements' errors in proportion.", "The states at the Fermi level are averaged over about 0.1 eV.", "The formation energy is relative to bcc V, fcc Pd (ferromagnetic in r²SCAN, unlike the real metal; the moments lower that metal by about 10 meV per Pd atom), fcc Pt and fcc Au.", "Our list of phases has no other structure of this formula, so none was compared.", "r²SCAN can give a metal moments that are too large, or that the real one lacks, and can choose the wrong order."], "caution": "Some of these results are doubtful; see the notes after them.", "structure": {"cell": {"a": 2.781, "c": 7.95}, "sites": [["V", "1a", 0, 0, 0], ["Pd", "1b", 0.5, 0.5, 0.2306], ["Pt", "1b", 0.5, 0.5, 0.7774], ["Au", "1a", 0, 0, 0.4992]], "relaxed_in": "r²SCAN", "before_relaxation": {"source": "a calculated one from the Alexandria database", "space_group": "P4mm", "cell": {"a": 2.812, "c": 7.868}, "sites": [["V", "1a", 0, 0, 0], ["Pd", "1b", 0.5, 0.5, 0.2287], ["Pt", "1b", 0.5, 0.5, 0.7799], ["Au", "1a", 0, 0, 0.5]]}}, "values": {"formation_energy_eV_per_atom": -0.323, "energy_above_hull_meV_per_atom": 73, "cohesive_energy_eV_per_atom": 4.79, "band_gap_eV": 0.0, "states_at_fermi_level_per_eV_per_atom": 0.8, "unenhanced_sommerfeld_coefficient_mJ_per_K2_per_mol_of_atoms": 1.89, "density_g_per_cm3": 14.84, "volume_Å3_per_atom": 15.37, "magnetic_order": "antiferromagnetic", "kind_of_order_is_decided_in_this_method": true, "net_moment_μB_per_formula_unit": 0.0, "formation_energy_with_spin_orbit_eV_per_atom": -0.316, "band_gap_with_spin_orbit_eV": 0.0, "states_at_fermi_level_with_spin_orbit_per_eV_per_atom": 0.81, "dimensions_of_bonding": 3, "is_polar": true, "nearest_neighbours_Å": {"V–Pt": 2.65, "V–Pd": 2.69, "Au–Au": 2.78}, "neighbours": {"V": "4 Pt at 2.65 Å, 4 Pd at 2.69 Å and 4 V at 2.78 Å [cuboctahedron]", "Pd": "4 V at 2.69 Å, 4 Pd at 2.78 Å and 4 Au at 2.90 Å [cuboctahedron]", "Pt": "4 V at 2.65 Å, 4 Pt at 2.78 Å and 4 Au at 2.96 Å [cuboctahedron]", "Au": "4 Au at 2.78 Å, 4 Pd at 2.90 Å and 4 Pt at 2.96 Å [cuboctahedron]"}, "shortest_distances_of_other_pairs_Å": {"Pd–Pt": 3.6, "V–Au": 3.97}, "lowest_mixture_of_other_formulas": [{"formula": "Pd4Au7", "space_group": "P-1", "share_of_atoms": 0.393, "formation_energy_eV_per_atom": -0.107, "structure_is_by_analogy": true}, {"formula": "VPdPt", "space_group": "Cmcm", "share_of_atoms": 0.321, "formation_energy_eV_per_atom": -0.498, "structure_is_from": "our own calculations"}, {"formula": "VPt", "space_group": "Pmma", "share_of_atoms": 0.286, "formation_energy_eV_per_atom": -0.678, "structure_is_from": "the Materials Project"}], "energy_above_that_mixture_meV_per_atom": 73}, "notes_on_the_results": {"notes": ["In its magnetic order, a distortion strains the crystal by up to 0.6%, which is averaged out in the structure that is given."]}, "run_times": {"relaxation_and_ground_state": ["The learned potential PET-OMat, first guess at the structure, which DFT may not use (4 atoms): 10 s on 4 vCPUs (AMD EPYC).", "r²SCAN single point, 14 runs: from 7 s (4 atoms, 128 k-points, spin-polarised) to 45 s (8 atoms, 384 k-points, spin-polarised, light settings) on 4 vCPUs (AMD EPYC), summing to 4.7 min.", "r²SCAN single point, 6 runs (spin-polarised): from 22 s (16 atoms, 200 k-points, light settings) to 96 s (16 atoms, 864 k-points) on 16 vCPUs (AMD EPYC), summing to 4.0 min.", "r²SCAN relaxation (4 atoms, 588 k-points, spin-polarised, 5 steps): 26 s on 4 vCPUs (AMD EPYC).", "r²SCAN relaxation, 3 runs (spin-polarised, 5 steps): from 22 s (4 atoms, 3,468 k-points) to 59 s (16 atoms, 192 k-points) on 16 vCPUs (AMD EPYC), summing to 1.7 min.", "r²SCAN single point with band energies (8 atoms, 1,728 k-points, bands at 304 k-points, spin-polarised): 63 s on 16 vCPUs (AMD EPYC).", "r²SCAN single point with density of states (8 atoms, 144 k-points, 1,152-point k-mesh for the density of states, spin-polarised): 22 s on 16 vCPUs (AMD EPYC).", "r²SCAN+SOC single point with density of states (8 atoms, 144 k-points, 1,152-point k-mesh for the density of states): 39 s on 16 vCPUs (AMD EPYC).", "Together these used 2.4 vCPU-hours."]}}